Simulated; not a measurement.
{"formula": "RbAuF6", "space_group": "R-3", "property": "Mössbauer parameters", "of": {"nucleus": "197Au"}, "method": {"name": "r²SCAN", "program": "dft", "known_error": "Those of linear gold(I) were 11 to 38% too small, and those of square-planar gold(III) up to 1.9 mm/s off, most of all where the measured one is near zero."}, "notes": ["Spin–orbit coupling is left out, which can move the gradients at and beside Au. In our tests it moved some heavy elements' by next to nothing, and Bi's in Bi₂Se₃ by over half.", "The remaining notes are on the crystal's structure and ground state.", "In our tests on compounds of Rh, Ir, Pd, Pt or Au with oxygen or a halogen, the gap in r²SCAN was typically 30 to 50% narrower than HSE06's, which may itself be too wide."], "structure": {"cell": {"a": 7.623, "c": 7.556}, "sites": [["Rb", "3a", 0, 0, 0], ["Au", "3b", 0, 0, 0.5], ["F", "18f", 0.0558, 0.2234, 0.6505]], "relaxed_in": "r²SCAN", "starting_structure": "a calculated one from the Materials Cloud three-dimensional crystals database, as copied in the data set Massive Atomic Diversity"}, "values": {"sites": {"Au": {"isomer_shift_mm_per_s": null, "quadrupole_splitting_mm_per_s": 0.05, "Vzz_1e21_V_per_m2": 0.48, "asymmetry": 0, "Vzz_axis": "along c"}}}, "ground_state": {"method": "r²SCAN", "program": "dft", "energy_above_hull_meV_per_atom": 0, "magnetic_order": "none"}, "notes_on_the_results": {"notes": ["The parameters are for atoms at rest. Velocities are for the γ ray of 77.3 keV. The splitting has the sign of eQVzz, for the ground level's tabulated quadrupole moment Q of +547 mb (Stone, IAEA, INDC(NDS)-0833, 2021).", "At Au the isomer shift comes out as +0.66 mm/s.", "By Löwdin's projections in the DFT code, Au's d orbitals hold 8.22 electrons, and dxy + dx²−y² − (dxz + dyz)/2 − dz² is +0.04, with z along the axis of Vzz. These counts move charge from anions to cations, so they compare only between sites with like neighbours, and to about 0.03 electron. A positive imbalance makes Vzz more positive, but uneven p orbitals, which aren't counted, often outweigh it.", "The isomer shift is against a source in Pt, from the density at the nucleus by a straight line that is fitted to the measured shifts of 12 sites. It misses those by nearly a fifth of their range, so the shift isn't given as a value."]}, "run_times": {"this_property": ["r²SCAN single point with electric field gradients (8 atoms, 320 k-points): 16 s on 4 vCPUs (Intel Xeon).", "r²SCAN single point (8 atoms, 320 k-points): 8 s on 4 vCPUs (AMD EPYC).", "Together these used 96 vCPU-seconds."]}}